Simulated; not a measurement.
{"formula": "ScAu6In", "space_group": "C2/m", "property": "electric field gradients and quadrupole couplings", "method": {"name": "r²SCAN", "program": "dft", "known_error": "These runs use's own PAW data, which differ from the ground state's."}, "notes": ["The gradients are for atoms at rest. Vzz is the tensor's principal value of largest size. A coupling is the size of eQVzz/h, for the isotope's tabulated quadrupole moment Q (Stone, IAEA, INDC(NDS)-0833, 2021). A site's number counts its element's sites in the structure's order.", "Spin–orbit coupling is left out, which can move the gradients at and beside Au and In. In our tests it moved some heavy elements' by next to nothing, and Bi's in Bi₂Se₃ by over half."], "caution": "Some of these results are doubtful; see the notes after them.", "values": {"sites": {"Sc": {"Vzz_1e21_V_per_m2": -1.06, "asymmetry": 0.79, "isotope": "45Sc", "quadrupole_coupling_size_MHz": 5.65, "highest_NQR_line_MHz": 1.13}, "Au1": {"Vzz_1e21_V_per_m2": 4.81, "asymmetry": 0.06, "Vzz_axis": "along its bonds to Au and Sc", "isotope": "197Au", "quadrupole_coupling_size_MHz": 63.6, "highest_NQR_line_MHz": 31.8}, "Au2": {"Vzz_1e21_V_per_m2": -2.98, "asymmetry": 0.03, "Vzz_axis": "along c", "isotope": "197Au", "quadrupole_coupling_size_MHz": 39.4, "highest_NQR_line_MHz": 19.7}, "Au3": {"Vzz_1e21_V_per_m2": -9.89, "asymmetry": 0.39, "Vzz_axis": "at 49° to its shortest bond (to Au)", "isotope": "197Au", "quadrupole_coupling_size_MHz": 131, "highest_NQR_line_MHz": 67.1}, "In": {"Vzz_1e21_V_per_m2": -4.38, "asymmetry": 0.96, "isotope": "115In", "quadrupole_coupling_size_MHz": 81.8, "highest_NQR_line_MHz": 12.6}}}, "structure": {"cell": {"a": 9.339, "b": 4.173, "c": 8.264, "beta": 115.55}, "sites": [["Sc", "2a", 0, 0, 0], ["Au", "4i", 0.242, 0, 0.3677], ["Au", "4i", 0.2576, 0, 0.8816], ["Au", "4i", 0.4975, 0, 0.2482], ["In", "2c", 0, 0, 0.5]], "relaxed_in": "r²SCAN", "starting_structure": "a calculated one from the Alexandria database"}, "ground_state": {"method": "r²SCAN", "program": "dft", "energy_above_hull_meV_per_atom": 29, "magnetic_order": "none"}, "notes_on_the_results": {"notes": ["By Löwdin's projections in the DFT code, Au1's d orbitals hold 9.71 electrons, and dxy + dx²−y² − (dxz + dyz)/2 − dz² is +0.01, with z along the axis of Vzz; Au2's d orbitals hold 9.68 electrons, and dxy + dx²−y² − (dxz + dyz)/2 − dz² is −0.01, with z along the axis of Vzz; Au3's d orbitals hold 9.70 electrons, and dxy + dx²−y² − (dxz + dyz)/2 − dz² is −0.03, with z along the axis of Vzz. These counts move charge from anions to cations, so they compare only between sites with like neighbours, and to about 0.03 electron. A positive imbalance makes Vzz more positive, but uneven p orbitals, which aren't counted, often outweigh it.", "The gradient at Au1, Au2 and Au3 is less sure than the known error says. Those of linear gold(I) were 11 to 38% too small, and those of square-planar gold(III) up to 1.9 mm/s off, most of all where the measured one is near zero.", "At Sc and In, a coarser mesh of k-points may change the gradient by up to a quarter, or by 0.04 × 10²¹ V/m² where it is small.", "Where the asymmetry is near 1, Vzz's sign and axis say little."]}, "run_times": {"this_property": ["r²SCAN single point with electric field gradients (8 atoms, 2,880 k-points): 94 s on 16 vCPUs (Intel Xeon).", "r²SCAN single point with electric field gradients on a coarser k-mesh as a check (8 atoms, 1,344 k-points): 2.4 min on 4 vCPUs (Intel Xeon).", "r²SCAN single point (8 atoms, 576 k-points): 15 s on 16 vCPUs (AMD EPYC).", "Together these used 39 vCPU-minutes."]}}